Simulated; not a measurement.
{"formula": "Lu2Sn2O7", "space_group": "Fd-3m", "property": "point defect", "of": {"defect": "Sn on Lu's site"}, "method": {"name": "r²SCAN supercell at one k-point, searched from several starting structures in PBEsol, relaxed in VASP, given its energies by single points in our DFT code, corrected for its size, and set against HSE06's band edges", "program": "VASP 6.6.1 for the supercells' structures, with our DFT code for their energies, our DFT code for the band edges and the permittivity, and pydefect 0.10.1 for the correction", "known_error": "This sort of defect wasn't checked systematically, but donors' levels deeper than 0.1 eV were 0.4 eV from measured ones on average, and anion vacancies' 0.6 eV; formation energies were 0.5 eV off for Schottky and Frenkel pairs, nearly all in halides, and a like calculation of neutral oxygen vacancies was 0.8 eV off. All those tests but the oxygen vacancies' had VASP's energies for the supercells, and not our DFT code's. The cells weren't relaxed again in our DFT code, which would usually change the energies only slightly. A capture's relaxation and emission peak are more sensitive to that."}, "notes": ["Charges from +1 to −1 were calculated, in a supercell of 88 atoms whose images lie 10.3 Å apart. There, at one mean-value k-point, away from Γ, VASP relaxed eleven defect structures with PBEsol, and then, with r²SCAN, the best at each charge that the defect held. A relaxation stops, often at its first step in the second functional, once it is predicted to gain under 4 meV more in the first or 8 meV in the second, and that gain is counted. One that runs out of steps may have up to 50 meV left. The size correction (after Kumagai and Oba) uses a static permittivity of 21.", "The remaining notes are on the crystal's structure and ground state.", "The gap in r²SCAN is typically 20 to 30% too narrow, by our tests."], "caution": "Some of these results are doubtful; see the notes after them.", "structure": {"origin_choice": 2, "cell": {"a": 10.3}, "sites": [["Lu", "16c", 0, 0, 0], ["Sn", "16d", 0.5, 0.5, 0.5], ["O", "8a", 0.125, 0.125, 0.125], ["O", "48f", 0.4098, 0.125, 0.125]], "relaxed_in": "r²SCAN", "starting_structure": "a calculated one from the Materials Project"}, "values": {"host_band_gap_eV": 4.42, "stable_charges": [1, -1], "transition_levels": [{"charges": "+1/-1", "above_valence_band_eV": 2.95, "below_conduction_band_eV": 1.47}], "formation_energy_with_fermi_level_at_valence_band_top_eV": {"+1": -1.38, "0": 1.74, "-1": 4.51}, "formation_energy_with_fermi_level_in_mid_gap_eV": 0.83, "growth_for_these_energies": {"favours_the_defect": "most", "chemical_potentials_from_elements_at_0_K_eV": {"Sn": 0.0, "Lu": -5.55}, "in_equilibrium_with": ["elemental Sn", "solid SnO₂ from the Materials Project"]}, "opposite_growth": {"chemical_potentials_from_elements_at_0_K_eV": {"Sn": -3.51, "Lu": -8.0}, "in_equilibrium_with": ["O₂ gas at 1000 K and 1 bar", "solid Lu₂O₃ from the Materials Project"], "adds_to_formation_energy_eV": 1.06}, "capture_of_a_carrier": {"charge_before": -1, "captures": "hole", "zero_phonon_line_eV": 2.77, "relaxation_energy_eV": 1.07, "mean_phonon_energy_meV": 51, "huang_rhys_factor": 20.8, "classical_barrier_to_nonradiative_capture_eV": 0.68, "emission_peak_if_radiative_eV": 1.7, "emission_width_at_300_K_eV": 0.63}}, "ground_state": {"method": "r²SCAN", "program": "our DFT code", "energy_above_hull_meV_per_atom": 0, "magnetic_order": "none"}, "notes_on_the_results": {"notes": ["Aligned by the mean electrostatic potential, HSE06's valence-band top lies 0.72 eV below r²SCAN's, and its conduction-band bottom 0.21 eV above r²SCAN's, whose gap is 3.49 eV with the supercell's settings. These values leave out spin–orbit coupling, which narrows the ground state's gap by 0.02 eV. Unless it is said below, a deep level stays put while those edges move, so its depth changes by that edge's shift.", "The formation energies and levels are from single points in our DFT code with r²SCAN, at the same k-point, on the structures that VASP relaxed: the perfect cell's and the defect's at charges of +1, 0 and −1. The elements' energies are our DFT code's too, as the chemical potentials are. The structures, the spins, the orbitals that decide which states count and the relaxation that follows a capture are VASP's. So are r²SCAN's own gap and band edges above, and the energy by which the perfect crystal traps a carrier, which therefore compares only roughly with the energies here.", "The level (+1/−1) takes more than one electron at once (negative U), and there the charge 0 lies 0.18 eV higher.", "At a charge of +1, it has 8 O at 2.05 to 2.46 Å, where Lu had 8 O at 2.23 to 2.45 Å. At a charge of −1, it has 8 O at 2.39 to 2.66 Å, where Lu had 8 O at 2.23 to 2.45 Å.", "At a charge of −1 the defect can capture a hole from the valence-band top, which frees 2.77 eV. The atoms then move, by 1.7 amu^½ Å in mass-weighted distance, and give 1.07 eV to phonons, so the emission peaks at 1.70 eV. Of that relaxation, 0.36 eV is the correction for the cell's size, mostly for the ions' polarisation beyond it. The motion and its forces are only those within the cell. By the forces that set off that motion, the phonons' mean energy is 51 meV, and so the Huang–Rhys factor is 21. That makes the band 0.55 eV wide at half its height in the cold, and 0.63 eV at 300 K. The two states' parabolas cross 0.68 eV up, which is the classical barrier to capture without light. Any error in HSE06's gap passes into these energies. This capture is at the level (0/−1), 2.77 eV above the valence-band top and 1.65 eV below the conduction-band bottom. That isn't among the levels above, since the state at a charge of 0 misses being stable by 0.18 eV where it comes nearest. In that state, with one unpaired electron and 43% of the atoms' spin on one Sn, it has 8 O at 2.22 to 2.55 Å, where Lu had 8 O at 2.23 to 2.45 Å. Stiff modes rule the phonons' mean energy, so the Huang–Rhys factor is a lower bound. The hole is taken from its band's edge, though by this method it first traps itself in this crystal, by 0.39 eV, which would lower the zero-phonon line by as much. In our tests in GaN, this method's emission peaks were 0.15 to 0.9 eV too low.", "O₂ is taken as no richer than at 1000 K and 1 bar, and all else is at 0 K. With the Fermi level less than 1.38 eV above the valence-band top its energy is below zero, so it would form until it had pushed the Fermi level back.", "Only the nearest neighbours are listed, so longer bonds may be left out. HSE06 often makes so wide a gap too narrow, by a few tenths of an eV or, in the widest, by over 2 eV, so levels may lie further from one edge or both than is given, and one just inside the true gap may be missed. The edges' error also passes into the formation energies of charged states, and of those with a shallow or localised carrier."]}, "run_times": {"this_property": ["Our DFT code, r²SCAN single point, 5 runs: from 11 s (22 atoms, 4×4×4 k-mesh) to 2.3 min (88 atoms, 1 k-point, spin-polarised) on 4 vCPUs, summing to 5.1 min.", "Our DFT code, HSE06 single point (22 atoms, 3×3×3 k-mesh): 21 s on 16 vCPUs (AMD EPYC).", "Our DFT code, r²SCAN single point with band energies (22 atoms, 4×4×4 k-mesh, bands at 4 k-points): 11 s on 4 vCPUs (AMD EPYC).", "Our DFT code, r²SCAN DFPT Γ-point phonons, permittivity and Born charges with their ground state (22 atoms, 4×4×4 k-mesh, further k-points of its own for the field's response): 65 s on 16 vCPUs (AMD EPYC).", "pydefect, finite-size charge corrections, 11 runs: 2 to 5 s each on 4 vCPUs, summing to 31 s.", "Its runs, timed or not, include those on the perfect crystal, and any on an element, but not those behind its hull of competing phases."]}}